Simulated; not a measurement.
{"formula": "Fe3Si", "space_group": "P6_3/mmc", "property": "magnetocrystalline anisotropy and orbital moments", "method": {"name": "r²SCAN with spin–orbit coupling, in the projected form, by second variation, summed by tetrahedra, without the spins' canting", "program": "dft", "known_error": "On 20 ferromagnetic metals in our tests, given their measured structures and orders, it had the measured easy direction for 16 and the anisotropy constant within a factor of two for 10, but another order can reverse its sign. r²SCAN has no unique form for spins that can tilt. On 60 random magnets with small cells, in the DFT code but with smearing, older PAW data and coarser k-meshes, the spin–orbit part in its multicollinear form, which we trust less, differed from the projected form's by a median of 21%, and had the other sign for 6."}, "notes": ["The anisotropy is for 0 K, and includes the dipolar energy. We haven't tested the orbital moments against measurements.", "The remaining notes are on the crystal's structure and ground state.", "r²SCAN puts the magnetic metals Cr, Fe and Co too low in energy beside many of their compounds, so one that has been made can seem unstable, most of all where that element is among its competing phases.", "r²SCAN can give a metal moments that are too large, or that the real one lacks, and can choose the wrong order."], "caution": "The crystal's structure or ground state is in some doubt; see the notes after the results.", "structure": {"cell": {"a": 5.047, "c": 4.154}, "sites": [["Fe", "6h", 0.8352, 0.6704, 0.25], ["Si", "2c", "1/3", "2/3", 0.25]], "relaxed_in": "r²SCAN", "starting_structure": "a calculated one from the Open Quantum Materials Database"}, "values": {"anisotropy_constant_MJ_per_m3": -1.21, "anisotropy_energy_meV_per_magnetic_atom": -0.12, "easy_plane_at_right_angles_to": "c", "direction_is_clear_of_the_k_point_error": true, "field_that_turns_it_out_of_the_plane_T": 1.7, "spin_magnetisation_T": 1.8, "orbital_moments_μB": {"spins along c": {"Fe": 0.053, "Si": -0.003}, "spins along a": {"Fe": 0.054, "Si": -0.002}}}, "measured": ["Measured on Fe3Si (D0_3 (AlFe3 type), Fm-3m): magnetic anisotropy constant 0.0108 MJ/m³ (0 K).", "Measured on Fe3Si (Fm-3m): saturation magnetisation 1.24 T."], "ground_state": {"method": "r²SCAN", "program": "dft", "energy_above_hull_meV_per_atom": 60, "magnetic_order": "ferromagnetic"}, "notes_on_the_results": {"notes": ["Spin–orbit coupling is added to the collinear state by second variation. In r²SCAN the spin moments within atomic spheres are Fe 2.49, Si −0.17 μB.", "The spins lie in the plane at right angles to c. Along c they cost 0.116 meV per magnetic atom more, so K = −1.21 MJ/m³, to within about 0.20 from the k-points and how they are summed.", "In meV per magnetic atom, the energy along a less that along c is made of −0.079 from spin–orbit coupling in second variation with smearing, −0.039 from removing the smearing and +0.002 from the dipolar fields between the atoms (without a sample's shape). Half the change in each element's spin–orbit energy is Fe −0.077, Si −0.002. That splits what two elements cause together equally between them, and would add up to the first part if second order were exact.", "Orbital moments are means over a site's atoms, projected on orthogonalised (Löwdin) atomic orbitals, in second variation, and positive where parallel to the atom's spin.", "As a magnet it has no easy axis, and so no magnetic hardness.", "The dipolar part is summed over the spin density of the run without spin–orbit coupling. It leaves out each atom's field on itself, taking an atom to be all the points that lie nearest to it. With touching spheres as the atoms, it would be +0.001 meV per magnetic atom, in place of +0.002.", "In its projected form, r²SCAN sees the spin density only along the direction that is being tested, so a tilt of the spins away from that direction has no exchange field. Symmetry lets the spins cant when they lie along some of these directions. The projected form leaves out the energy of that canting, which can exceed the whole anisotropy, and reverse its sign.", "The finest k-mesh has 15,552 points. The directions' energies are summed on it by tetrahedra, which have no smearing but converge more slowly with the k-mesh. The density, the spin and orbital moments and the elements' shares have a Gaussian smearing of 0.1 eV. The PAW data and the cutoff, of 561 eV, are the defaults of the DFT code.", "The remaining notes are on the crystal's structure and ground state.", "The search of magnetic orders also led to another form, with space group Cmcm and 11.51 Å³ per atom, which is 26 meV per atom lower.", "The crystal lies 60 meV per atom above another structure of this formula, one from our own calculations in space group Pm-3n.", "Another structure of this formula, a measured one (COD 9015475) in space group Fm-3m, lies 44 meV per atom below the crystal."]}, "run_times": {"this_property": ["r²SCAN single point (8 atoms, 576 k-points, spin-polarised): 34 s on 4 vCPUs (Intel Xeon).", "NumPy and SciPy, dipolar sum over the spin density: 8 s on 4 vCPUs (Intel Xeon).", "r²SCAN single point with force-theorem magnetic anisotropy, continued from the converged state, 2 runs (8 atoms, 576 k-points, spin-polarised): 5.0 min (4,608-point k-mesh for the non-self-consistent bands) and 7.8 min (15,552-point k-mesh for the non-self-consistent bands) on 4 vCPUs (Intel Xeon).", "Together these used 54 vCPU-minutes."]}}